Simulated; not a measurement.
{"formula": "TiS5", "space_group": "Cmcm", "property": "Seebeck coefficient against doping and temperature", "of": {"carriers": "holes"}, "method": {"name": "Boltzmann equation at a constant relaxation time, on HSE06's bands with spin–orbit coupling, as our own script fitted them to its levels and r²SCAN's", "program": "The DFT code and BoltzTraP2 26.3.1", "known_error": "In our tests on five undoped semimetals at 300 K, it had the wrong sign in two, and missed the measured coefficients by 8 to 79 μV/K, while it gave another, Fe₂VAl, a false gap of about 1 eV. In later tests with the DFT code on ScAs and WSi₂, whose bands overlap by over 1 eV, it had the right signs, and missed their small coefficients by up to 7 μV/K. In our tests on 16 doped crystals with gaps under 1 eV in r²SCAN, it missed 66 measured coefficients by 20 μV/K in the median, and nine in ten by under 70."}, "notes": ["BoltzTraP2 interpolated the bands from 524 k-points that symmetry leaves distinct, and misses further points near the edges by about 3 meV.", "Each mass is that of one parabolic band with as many holes and the same conductivity or Seebeck coefficient. Those are of the holes alone, and count the undoped crystal's own among them.", "While one sign of carrier conducts, the coefficient depends on how the relaxation time changes with energy, and not on its length. The second set of values has scattering in proportion to the density of states, which in doped crystals missed measurements by more, nearly always falling short, and sometimes had the wrong sign.", "Doping only moves the Fermi level in the static crystal's bands, which is crude at 10²¹ per cm³. Phonon drag and polarons are left out, and whether the crystal can be so doped or so heated isn't calculated."], "caution": "Some of these results are doubtful; see the notes after them.", "values": {"net_doping_per_cm3": [1e+18, 1e+19, 1e+20, 1e+21], "seebeck_coefficient_microvolt_per_K": {"300 K": [39, 138, 26, null], "600 K": [-3, 49, 60, null], "900 K": [-17, 6, 77, null]}, "seebeck_coefficient_with_scattering_by_density_of_states_microvolt_per_K": {"300 K": [13, 100, 18, null], "600 K": [2, 34, 36, null], "900 K": [8, 19, 44, null]}, "seebeck_coefficient_by_axis_microvolt_per_K": {"a": {"300 K": [9, 122, 23, null], "600 K": [-40, 12, 59, null], "900 K": [-56, -33, 74, null]}, "b": {"300 K": [-14, 60, 5, null], "600 K": [-32, -6, 31, null], "900 K": [-111, -88, 46, null]}, "c": {"300 K": [82, 157, 29, null], "600 K": [45, 91, 61, null], "900 K": [32, 52, 79, null]}}, "conductivity_over_relaxation_time_1e18_per_ohm_m_s": {"300 K": [2.5, 5.4, 24, null], "600 K": [7.7, 8.2, 22, null], "900 K": [13, 13, 22, null]}, "conductivity_over_relaxation_time_by_axis_1e18_per_ohm_m_s": {"a": {"300 K": [4.4, 8.5, 30, null], "600 K": [13, 13, 29, null], "900 K": [21, 21, 30, null]}, "b": {"300 K": [0.052, 0.071, 0.12, null], "600 K": [0.087, 0.086, 0.12, null], "900 K": [0.13, 0.12, 0.13, null]}, "c": {"300 K": [3.1, 7.5, 42, null], "600 K": [10, 12, 38, null], "900 K": [17, 18, 35, null]}}, "undoped_seebeck_coefficient_microvolt_per_K": {"300 K": -3, "600 K": -9, "900 K": -20}, "undoped_seebeck_coefficient_with_scattering_by_density_of_states_microvolt_per_K": {"300 K": -19, "600 K": -2, "900 K": 7}, "undoped_seebeck_coefficient_by_axis_microvolt_per_K": {"a": {"300 K": -32, "600 K": -46, "900 K": -59}, "b": {"300 K": -34, "600 K": -35, "900 K": -113}, "c": {"300 K": 40, "600 K": 38, "900 K": 30}}, "undoped_conductivity_over_relaxation_time_1e18_per_ohm_m_s": {"300 K": 2.5, "600 K": 7.7, "900 K": 13}, "undoped_conductivity_over_relaxation_time_by_axis_1e18_per_ohm_m_s": {"a": {"300 K": 4.4, "600 K": 13, "900 K": 21}, "b": {"300 K": 0.052, "600 K": 0.088, "900 K": 0.13}, "c": {"300 K": 3.0, "600 K": 10, "900 K": 17}}, "undoped_carriers_of_each_sign_per_cm3": {"300 K": 2.2e+18, "600 K": 1e+19, "900 K": 2.3e+19}, "fermi_level_below_the_valence_band_top_eV": {"300 K": [-0.02, 0.02, 0.17, null], "600 K": [-0.03, 0.0, 0.16, null], "900 K": [-0.02, -0.01, 0.14, null]}, "conductivity_mass_in_electron_masses": {"300 K": [0.052, 0.057, 0.12, null], "600 K": [0.078, 0.081, 0.13, null], "900 K": [0.1, 0.11, 0.14, null]}, "seebeck_mass_in_electron_masses": {"300 K": [0.34, 0.32, 0.19, null], "600 K": [0.29, 0.29, 0.23, null], "900 K": [0.28, 0.27, 0.26, null]}, "highest_power_factor_over_relaxation_time_1e10_W_per_m_K2_s": {"300 K": 11, "600 K": 11, "900 K": 19}, "doping_at_that_power_factor_per_cm3": {"300 K": 1e+19, "600 K": 5e+19, "900 K": 5e+20}, "seebeck_coefficient_at_that_power_factor_microvolt_per_K": {"300 K": 127, "600 K": 88, "900 K": 56}, "gap_of_these_bands_eV": 0.06}, "structure": {"cell": {"a": 3.345, "b": 12.825, "c": 11.354}, "sites": [["Ti", "4c", 0, 0.1802, 0.25], ["S", "4c", 0, 0.8197, 0.25], ["S", "8f", 0, 0.2794, 0.0581], ["S", "8f", 0, 0.436, 0.6595]], "relaxed_in": "r²SCAN+rVV10", "starting_structure": "a calculated one from the Open Quantum Materials Database"}, "ground_state": {"method": "r²SCAN+rVV10", "program": "dft", "energy_above_hull_meV_per_atom": 103, "magnetic_order": "none"}, "notes_on_the_results": {"notes": ["The bands are r²SCAN's, corrected by a fit to HSE06's own levels at 82 k-points. Near the edges the fit misses a point that is left out of it by about 19 meV, on average.", "The bands have a gap of 0.06 eV, against a gap of 0.02 eV in r²SCAN with spin–orbit coupling. A narrow gap or an overlap can change much with the method, and these results with it. HSE06 was made self-consistent on a thin k-mesh, which can widen a narrow gap by about 0.05 eV.", "Within 0.3 eV of their top, the valence bands have maxima at a point near k = (0.04, 0.96, 0) (2 valleys) and at a point near k = (0.03, 0.42, 0) (2 valleys, 0.01 eV lower). Here k is in the reciprocal axes of the conventional cell. Near the conduction band's bottom the fit misses one of HSE06's own levels by 31 meV. Valleys with a barrier of under 15 meV between them count as one.", "If the real crystal has a gap, even HSE06 may leave it too narrow or closed, since the structure was relaxed without one, which can move the bonds that set it.", "The undoped crystal's own electrons and holes change the coefficient by 10 μV/K or more up to 10¹⁹ per cm³ at 300 K, up to 10¹⁹ at 600 K and up to 10²⁰ at 900 K, and the second set's often at heavier doping and lower temperature too. Those values, of which some even have their sign reversed, hang on the gap, and on giving electrons and holes the same relaxation time.", "The undoped values hang on the gap, and the coefficient above all on the assumption that electrons and holes have the same relaxation time. At 900 K the two sets disagree even in its sign, so the bands alone don't settle it.", "A null Seebeck coefficient at one doping is where the Fermi level would lie over 0.5 eV beyond the gap, which wasn't calculated.", "The values without an axis are for grains of all orientations side by side. It can conduct under 5% as well along b as it does at best, so the coefficient there is of little use, and a few carriers of the other sign can set it.", "The highest power factor is sought among the dopings of 10¹⁷ to 10²¹ per cm³ that give the coefficient the carriers' own sign, and leave the Fermi level within 0.5 eV of the gap. At 900 K it is still rising at one of those limits. At 600 and 900 K its coefficient is under 100 μV/K in size, so the carriers' own conduction of heat would leave a poor thermoelectric.", "The remaining notes are on the crystal's structure and ground state.", "The ground state's bands, in r²SCAN+rVV10, touch or overlap only slightly, and that functional can close a real gap."]}, "run_times": {"this_property": ["r²SCAN single point, 2 runs (12 atoms): 8 s (48 k-points) and 15 s (180 k-points) on 4 vCPUs (AMD EPYC).", "r²SCAN single point with band energies, 3 runs (12 atoms, 96 k-points): from 10 s (bands at 131 k-points) to 15 s (bands at 573 k-points) on 16 vCPUs (AMD EPYC), summing to 35 s.", "r²SCAN single point with band energies, 3 runs (12 atoms, 96 k-points): from 16 s (bands at 27 k-points) to 17 s (bands at 43 k-points) on 4 vCPUs (AMD EPYC), summing to 49 s.", "r²SCAN+SOC single point with band energies, 10 runs (12 atoms, 80 k-points): from 8 s (bands at 4 k-points) to 38 s (bands at 134 k-points) on 16 vCPUs (AMD EPYC), summing to 3.7 min.", "Gaussian-process model of a hybrid's correction to the bands, 5 runs: 2 to 3 s each on 4 vCPUs (AMD EPYC), summing to 12 s.", "HSE06+SOC single point with band energies, 4 runs (12 atoms, 20 k-points, light settings): from 82 s (bands at 17 k-points) to 97 s (bands at 22 k-points) on 16 vCPUs (AMD EPYC), summing to 6.1 min.", "BoltzTraP2, band interpolation and Boltzmann transport (12 atoms, 6 bands, 524 irreducible k-points): 21 s on 4 vCPUs (AMD EPYC).", "BoltzTraP2, band interpolation and search for valleys (12 atoms, 6 bands, 524 irreducible k-points): 17 s on 4 vCPUs (AMD EPYC).", "Together these used 2.9 vCPU-hours."]}}